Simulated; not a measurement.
{"formula": "K3Bi3ZrS8", "space_group": "R-3m", "property": "refractive index and optical absorption", "method": {"name": "r²SCAN+rVV10 by independent particles, moved to HSE06's gap, without excitons, local fields, phonons or spin–orbit coupling", "program": "dft", "known_error": "In our tests on 54 crystals with direct gaps over 1.2 eV, it missed the refractive index measured below the gap by 3% on average, while Abbe numbers were about a quarter too high, and absorption near the edge was often only half the measured."}, "notes": ["If p, d or f levels of Bi form a band edge, spin–orbit coupling mixes them, which can shrink the spread between polarisations.", "The onsets share the error of HSE06's gap. In our tests on 56 compounds of Tl, Pb or Bi, HSE06 without spin–orbit coupling missed the measured gap by 0.5 eV on average, and was usually too wide.", "Coordinates of k are in the reciprocal axes of the conventional cell.", "The remaining notes are on the crystal's structure and ground state.", "Without spin–orbit coupling, the gap in r²SCAN+rVV10 of a compound of Pb, Bi or Po can be far wider than the real one, as it is in PbTe and Bi₂Te₃.", "With spin–orbit coupling a gap in r²SCAN+rVV10 is usually too narrow, so it needn't be nearer the real one than the gap without."], "caution": "Some of these results are doubtful; see the notes after them.", "values": {"refractive_index_at_long_wavelengths": 2.66, "electronic_permittivity": 7.06, "refractive_index_at_589_nm": 2.98, "refractive_index_at_589_nm_by_polarisation": {"across c": 3.17, "along c": 2.55}, "birefringence_at_long_wavelengths": 0.38, "birefringence_at_589_nm": 0.616, "abbe_number": null, "onset_of_direct_absorption_at_1_per_μm_eV": 2.83, "onset_above_band_gap_eV": 0.3, "onset_of_direct_absorption_at_10_per_μm_eV": 2.87, "direct_absorption_at_589_nm_per_μm": 0, "efficiency_of_an_ideal_solar_cell_0.5_μm_thick_by_direct_absorption_percent": 5.8}, "structure": {"cell": {"a": 8.024, "c": 22.3}, "sites": [["K", "9d", 0.5, 0, 0.5], ["Bi", "9e", 0.5, 0, 0], ["Zr", "3a", 0, 0, 0], ["S", "6c", 0, 0, 0.2616], ["S", "18h", 0.1547, 0.8453, 0.0659]], "relaxed_in": "r²SCAN+rVV10", "starting_structure": "a calculated one from the Alexandria database"}, "ground_state": {"method": "r²SCAN+rVV10", "program": "dft", "energy_above_hull_meV_per_atom": 2, "magnetic_order": "none"}, "notes_on_the_results": {"notes": ["Every transition is moved up by 0.46 eV, which makes the least direct gap 2.83 eV, as in HSE06. The band gap in HSE06 is 2.52 eV, and without phonons nothing is absorbed between the two.", "The transition across r²SCAN+rVV10's least direct gap, at the zone-boundary point k = (0.5, 0, 0.5), is allowed: its Kane energy 2|p|²/m is 2.55 eV, as a mean over polarisations (3.8 across c and 0.04 along c). That is summed over the 2 transitions within about 0.03 eV of the lowest. Another strong transition lies only 0.12 eV higher, and isn't counted.", "Some polarisation reaches 1 per μm at 2.83 eV, and at 3.23 eV all of them do, a spread of 0.40 eV. By axis, it is first reached at 2.83 eV across c and 3.23 eV along c.", "Up to 10 eV, the mean ε₂, smoothed by 0.1 eV, has peaks of 9.6 at 3.0 eV, 12 at 4.5 eV and 12 at 6.1 eV.", "The mean index rises by 0.3944 from 656 to 486 nm, for an Abbe number of 5.0, which doesn't count, since with phonons the crystal would absorb some of that light across its indirect gap.", "Sunlight (AM1.5G) offers 5.9 mA/cm² above the band gap of 2.52 eV, of which a film 500 nm thick on a mirror, with no reflection at its front, absorbs 2.9 by direct transitions. With only the radiative loss of a perfect absorber with that gap, a film's efficiency would be 5.8%. With so indirect a gap a real film also absorbs with a phonon's help, as silicon does, and could be far more efficient.", "Spin–orbit coupling, which is left out, narrows the least direct gap by 0.56 eV, and may move the onsets by as much. A solar cell's efficiency could be far from this one."]}, "run_times": {"this_property": ["HSE06 single point with band energies (15 atoms, 25 k-points, bands at 4 k-points): 31 s on 16 vCPUs (Intel Xeon).", "r²SCAN+rVV10 single point with independent-particle optics (15 atoms, 50 k-points, 145 bands, k·p interpolation between the k-points): 49 s on 4 vCPUs (Intel Xeon).", "r²SCAN+rVV10 single point with independent-particle optics (15 atoms, 50 k-points, 1 k-point for the optics, 33 empty bands): 39 s on 4 vCPUs (Intel Xeon).", "Together these used 14 vCPU-minutes."]}}